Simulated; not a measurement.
{"formula": "Zr2FeSb", "space_group": "P2_1/m", "property": "orbital make-up of the electronic states", "method": {"name": "r²SCAN, with Löwdin's projections of the states", "program": "our DFT code", "known_error": "In our tests on 61 crystals, our DFT code and VASP agreed within 0.05 eV on a centre and 1 point on a share nine times in ten, but another choice of orbitals often changes a share by 10 to 60% of itself, and typically moves a centre by 0.1 eV, or by 0.3 for an early metal's d and 0.7 for a metal's p."}, "notes": ["Our DFT code projects the states on free atoms' orbitals, made orthogonal by Löwdin's method, and our own script averages over energy, so counts and shares are approximate.", "A shell's centre is the mean energy of the middle 80% of its filled states, over all its element's atoms, and its marks are the means around their 10% and 90% points. Its count includes its share of the bonds, so a formally empty shell has one too.", "Energies are from the Fermi level, and states are counted down to −12 eV, or −17 for Zr 4d, Sb 5s and Sb 5p. A shell may have gaps between its marks, so its centre is a mean and needn't be a level. Weight in a distant band can pull a mark far out, and the centre too.", "Densities of states are of both spins, and are converged to about 5%, except beside narrow peaks and in dips. Those at the Fermi level are averaged over about 0.1 eV, so beside a steep edge they take in its tail.", "The rest of the states lies in shells that aren't named, such as most elements' outer s, or in no orbital, as between the atoms. Most metals' empty p shells aren't projected on, so their neighbours' counts and shares take in part of that weight.", "These states are calculated without spin–orbit coupling, which would split Sb 5p.", "The remaining notes are on the crystal's structure and ground state.", "r²SCAN puts the magnetic metals Cr, Fe and Co too low in energy beside many of their compounds, so one that has been made can seem unstable, most of all where that element is among its competing phases.", "r²SCAN can give a metal moments that are too large, or that the real one lacks, and can choose the wrong order."], "values": {"filled_shells": {"Zr 4d": {"electrons_per_atom": 3.2, "centre_eV": -1.86, "lower_mark_eV": -4.8, "upper_mark_eV": -0.4}, "Fe 3d": {"electrons_per_atom": 6.8, "centre_eV": -2.22, "lower_mark_eV": -3.6, "upper_mark_eV": -0.8}, "Sb 5s": {"electrons_per_atom": 1.5, "centre_eV": -10.39, "lower_mark_eV": -11.0, "upper_mark_eV": -7.1}, "Sb 5p": {"electrons_per_atom": 3.7, "centre_eV": -3.69, "lower_mark_eV": -5.3, "upper_mark_eV": -1.4}}, "states_at_the_fermi_level_per_eV_per_atom": 0.65, "mean_states_per_eV_per_atom_in_ranges_from_the_fermi_level": {"−1.5 to 0 eV": 0.96, "−0.3 to 0 eV": 0.54, "0 to 0.3 eV": 0.7, "0 to 1.5 eV": 0.69}, "shares_at_the_fermi_level_percent": {"Zr 4d": 58, "Fe 3d": 25, "Sb 5p": 6, "Sb 5s": 1, "the rest": 10}, "states_at_the_fermi_level_per_eV_per_atom_of_its_element": {"Zr 4d": 0.76, "Fe 3d": 0.66, "Sb 5s": 0.015, "Sb 5p": 0.15}}, "structure": {"cell": {"a": 5.711, "b": 3.861, "c": 7.844, "beta": 109.74}, "sites": [["Zr", "2e", 0.179, 0.25, 0.4066], ["Zr", "2e", 0.7539, 0.25, 0.9437], ["Fe", "2e", 0.1167, 0.25, 0.79], ["Sb", "2e", 0.6201, 0.25, 0.2871]], "relaxed_in": "r²SCAN", "starting_structure": "a calculated one from the Alexandria database"}, "ground_state": {"method": "r²SCAN", "program": "our DFT code", "energy_above_hull_meV_per_atom": 139, "magnetic_order": "antiferromagnetic"}, "notes_on_the_results": {"notes": ["Within 1.5 eV of the Fermi level the density of states, per eV and atom and averaged over about 0.1 eV, is highest (1.48) at −0.95 eV. Within 1.5 eV of the Fermi level it is lowest (0.47) at −0.15 eV."]}, "run_times": {"this_property": ["Our DFT code, r²SCAN single point with density of states (16 atoms, 180 k-points, 918-point k-mesh for the density of states, spin-polarised): 8.2 min on 16 vCPUs (Intel Xeon)."]}}